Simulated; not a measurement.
{"formula": "Lu2CuO4", "space_group": "I4/mmm", "property": "phonon spectrum", "method": {"name": "harmonic phonons by finite displacements in r²SCAN", "program": "Our DFT code for the forces and phonopy 4.13 for the interpolation, with our own scripts for the force constants and sums", "known_error": "In our tests of r²SCAN, 11 of 136 crystals with a measured structure had an imaginary mode, and in 7 crystals whose lowest mode was at 20i to 73i cm⁻¹, VASP's lay within 9 cm⁻¹ of it."}, "notes": ["The force constants are from frozen waves at 8 distinct wavevectors, on a superlattice that is at least 10 Å across.", "Its magnetic state has less symmetry than its space group, as has any distortion that comes with it, which can split modes, and where it makes two kinds of one named point, the softer is listed.", "The LO–TO splitting is from Born charges and ε∞ found by perturbation theory in our DFT code with PBEsol+U, on the crystal as relaxed in PBEsol+U, with a U of 7 eV on Cu, so the longitudinal modes and the highest frequency are less sure than the rest.", "The optical frequencies at Γ are without the shift of the longitudinal modes.", "The zone's boundary is listed only where a wave doubles the cell.", "The dispersion's lines are in the reciprocal axes of the conventional cell, and run from Γ up to the wave that doubles the primitive cell. A point with * is interpolated, which is least sure for the lowest branches, and can make a real mode imaginary. At ζ = 0 the longitudinal modes have their shift for that direction. The moments make some equivalent directions unlike. Each line is only one of those, and its indices don't say which.", "A negative frequency is an imaginary one.", "Wavevectors q are in the reciprocal axes of the conventional cell.", "The remaining notes are on the crystal's structure and ground state.", "r²SCAN can choose the wrong magnetic order, or give one to a crystal that really has none."], "caution": "Some of these results are doubtful; see the notes after them.", "structure": {"cell": {"a": 3.799, "c": 11.359}, "sites": [["Lu", "4e", 0, 0, 0.3481], ["Cu", "2a", 0, 0, 0], ["O", "4c", 0, 0.5, 0], ["O", "4d", 0, 0.5, 0.25]], "relaxed_in": "r²SCAN", "starting_structure": "a calculated one from the Alexandria database"}, "values": {"has_imaginary_modes": true, "most_imaginary_frequency_cm-1": -230, "most_imaginary_at": "q = (1/2, 1/2, 0)", "highest_frequency_cm-1": 696, "optical_frequencies_at_gamma_cm-1": [69, 69, 112, 112, 130, 205, 246, 262, 284, 284, 361, 361, 378, 535, 555, 555, 646, 646], "highest_longitudinal_frequency_at_gamma_cm-1": 696, "frequencies_at_zone_boundary_cm-1": {"q = (1/2, 1/2, 0)": [-230, -38, 114, 116, 134, 155, 166, 187, 202, 274, 314, 317, 326, 331, 381, 410, 413, 491, 625, 627, 648], "q = (0, 0, 1)": [33, 33, 58, 58, 80, 106, 106, 121, 129, 178, 297, 297, 353, 353, 411, 425, 555, 555, 580, 646, 646], "q = (1/2, 0, 1/2)": [75, 90, 90, 95, 134, 161, 171, 192, 209, 247, 258, 275, 346, 437, 444, 473, 475, 541, 554, 592, 628]}, "dispersion_cm-1": {"(ζ, 0, 0)": {"ζ = 0": [0, 0, 0, 69, 106, 112, 112, 130, 205, 246, 262, 284, 321, 361, 378, 442, 535, 555, 555, 646, 696], "ζ = 1/4*": [26, 70, 104, 106, 114, 119, 143, 181, 192, 231, 274, 278, 332, 384, 398, 493, 495, 534, 565, 632, 645], "ζ = 1/2*": [29, 90, 95, 113, 130, 157, 180, 190, 192, 247, 258, 298, 341, 428, 450, 472, 476, 543, 551, 592, 628], "ζ = 3/4*": [-20, 70, 99, 101, 120, 126, 145, 158, 166, 193, 281, 301, 319, 392, 426, 494, 496, 535, 565, 629, 633], "ζ = 1": [33, 33, 58, 58, 80, 106, 106, 121, 129, 178, 297, 297, 353, 353, 411, 425, 555, 555, 580, 646, 646]}, "(ζ, ζ, 0)": {"ζ = 0": [0, 0, 0, 69, 106, 112, 112, 130, 205, 246, 262, 284, 321, 361, 378, 442, 535, 555, 555, 646, 696], "ζ = 1/8*": [16, 40, 77, 90, 105, 118, 137, 158, 193, 246, 263, 273, 338, 348, 384, 489, 511, 533, 575, 611, 689], "ζ = 1/4*": [-41, 17, 82, 108, 127, 132, 142, 181, 237, 247, 267, 267, 328, 370, 387, 467, 473, 539, 569, 600, 672], "ζ = 3/8*": [-183, -22, 105, 114, 131, 147, 153, 186, 217, 271, 303, 310, 320, 371, 384, 400, 431, 497, 616, 618, 654], "ζ = 1/2": [-230, -38, 114, 116, 134, 155, 166, 187, 202, 274, 314, 317, 326, 331, 381, 410, 413, 491, 625, 627, 648]}, "(0, 0, ζ)": {"ζ = 0": [0, 0, 0, 69, 69, 112, 112, 133, 205, 262, 284, 284, 361, 361, 378, 410, 555, 555, 572, 646, 646], "ζ = 1/4*": [10, 11, 40, 68, 68, 111, 111, 133, 202, 237, 286, 286, 359, 360, 390, 410, 555, 555, 573, 646, 646], "ζ = 1/2*": [20, 21, 65, 65, 77, 109, 109, 133, 181, 195, 290, 290, 357, 357, 408, 410, 555, 555, 576, 646, 646], "ζ = 3/4*": [29, 29, 60, 60, 106, 107, 107, 116, 131, 184, 295, 295, 354, 354, 411, 421, 555, 555, 579, 646, 646], "ζ = 1": [33, 33, 58, 58, 80, 106, 106, 121, 129, 178, 297, 297, 353, 353, 411, 425, 555, 555, 580, 646, 646]}}, "density_of_states": {"bin_width_cm-1": 40, "percent_of_modes": [2, 5, 11, 11, 9, 5, 6, 5, 6, 4, 7, 4, 4, 4, 6, 4, 4, 0], "percent_imaginary": 2.5}, "mean_frequency_cm-1": null, "zero_point_energy_meV_per_atom": null, "vibrational_entropy_J_per_K_mol_atoms": null, "isochoric_heat_capacity_J_per_K_mol_atoms": null}, "ground_state": {"method": "r²SCAN", "program": "our DFT code", "energy_above_hull_meV_per_atom": 78, "magnetic_order": "antiferromagnetic"}, "notes_on_the_results": {"notes": ["There are imaginary modes at 5 of the 8 wavevectors that were calculated. The lowest calculated mode is 230i cm⁻¹ at q = (1/2, 1/2, 0). It has 100% of its kinetic energy on O, and moves the atoms mostly perpendicular to c. O moves furthest. So the crystal would distort at 0 K, unless zero-point motion prevents it. Heat can make such a structure stable, which harmonic phonons can't show.", "The sums over the modes don't count as values, since they need every mode to be real. With every imaginary mode, which is 2.5% of all, taken as a real one of the same size, the sums over the zone give a mean frequency of 302 cm⁻¹, a zero-point energy of 56.1 meV per atom, and at 298 K an entropy of 24.5 and a heat capacity of 20.3 J/(K·mol of atoms).", "The forces are those of its calculated antiferromagnetic order at 0 K.", "The remaining notes are on the crystal's structure and ground state.", "Without a U, the gap in r²SCAN of a compound with moments on an open d shell can be several times too narrow."]}, "run_times": {"this_property": ["Our DFT code, r²SCAN single point, 49 runs (spin-polarised): from 9 s (14 atoms, 384 k-points) to 5.4 min (28 atoms, 192 k-points) on 16 vCPUs, summing to 85 min.", "Our DFT code, PBEsol+U single point, 5 runs (14 atoms, spin-polarised): from 8 s (36 k-points, light settings) to 24 s (256 k-points) on 4 vCPUs (AMD EPYC), summing to 65 s.", "Our DFT code, PBEsol+U search for the lowest filling of the orbitals, 2 runs (14 atoms, 3×3×3 k-mesh, spin-polarised, light settings): 6 to 10 s each on 4 vCPUs (AMD EPYC).", "Our DFT code, PBEsol+U relaxation (14 atoms, 128 k-points, spin-polarised, 5 steps): 15 s on 16 vCPUs (AMD EPYC).", "Our DFT code, PBEsol+U single point with band energies (14 atoms, 256 k-points, bands at 148 k-points, spin-polarised): 20 s on 16 vCPUs (AMD EPYC).", "Our DFT code, PBEsol+U single point with band energies, 3 runs (14 atoms, 256 k-points, spin-polarised): from 28 s (bands at 25 k-points) to 30 s (bands at 27 k-points) on 4 vCPUs (AMD EPYC), summing to 87 s.", "Our DFT code, PBEsol+U DFPT permittivity and Born charges with their ground state (14 atoms, 128 k-points, 512-point k-mesh for the field's response in a reduced basis, spin-polarised): 5.3 min on 16 vCPUs (AMD EPYC).", "phonopy, phonon spectrum and thermal properties from given force constants (7 atoms): 3 s on 4 vCPUs (AMD EPYC).", "phonopy, phonon density of states from given force constants (7 atoms): 2 s on 4 vCPUs (AMD EPYC).", "phonopy, phonon dispersion from given force constants (7 atoms): 1 s on 4 vCPUs (AMD EPYC).", "Together these used 25 vCPU-hours."]}}